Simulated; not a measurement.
{"molecule": "GeClBr", "what": "The cross section and rate for the ionisation of bromochlorogermylene by electrons, with its polarisability, in the gas", "formula": "BrClGe", "about": "Each species is calculated as one molecule in vacuum, in its lowest form found. Molecules are chosen to fill series, and some have never been made.", "series": ["The ions of MClBr, in the gas", "The ions of GeBrX, in the gas", "The ions of GeClX, in the gas", "The ions of GeClₙBr, in the gas", "The ions of GeCl₂₋ₙBrₙ, in the gas", "The ions of GeClBrₙ, in the gas"], "method": {"structure": "The lowest form found of the neutral, a singlet, from starts that the learned potential OrbMol-v2 proposed. It was relaxed in ωB97X-D3(BJ), in PySCF.", "cross_section": "The binary-encounter-Bethe (BEB) model of Kim and Rudd (Phys. Rev. A 50, 3954), a formula with no fitted constant, on the binding and kinetic energies of Hartree–Fock orbitals from PySCF 2.15.1. Those are in def2-TZVP. The level with the largest share (94%) of the orbital that ωB97X-D3(BJ)'s ion lacks is moved to ωB97M-V's vertical ionisation energy, as is any that lies above that, and the others keep Hartree–Fock's energies, which are often too deep. The rates depend strongly on those levels, so they're rougher than the peak. It's the total over all the ions that a collision gives, but leaves out excitation followed by autoionisation. Orbitals of like energies are listed together. Atoms beyond Ne have that basis uncontracted, and SBKJC core potentials, after Huo and Kim (Chem. Phys. Lett. 319, 576). Ionisation from those cores is left out.", "on_G₀W₀'s_levels": "The same sum, on ωB97X-D3(BJ)'s orbitals in that basis, with their binding energies from PySCF's G₀W₀ (density-fitted, by analytic continuation), and with no level moved. Each estimates a band of the photoelectron spectrum, without spin–orbit coupling, though beyond about 20 eV a real band often breaks up into satellites. Levels that DFT puts deeper than 40 eV only keep DFT's energies, and are marked so. A level's make-up is Löwdin's, in the free atoms' orbitals.", "dipole_and_polarisability": "ωB97M-V without its VV10 term, in PySCF, with all electrons in x2c-TZVPPall and diffuse functions. The polarisability is the electronic part alone, from the dipole in small static fields."}, "checks_against_measurements": ["On 13 measured peak cross sections of main-group molecules (etchants, CO2 and halides of Si, Ga, Ge and Sn), BEB on Hartree–Fock's levels is off by a mean of 1.54 Å² (20.6%), and it misses the limits that were set beforehand (20% in values, 50% in their differences, and 85% of those with the right sign). Its mean signed error is -9.8%, and its largest is 3.71 Å². Its differences between related molecules are 38% off, and 10 of the 11 that are clearly not zero have the right sign. On those 13, BEB on G₀W₀'s levels is off by 22.7%, and misses the limits too. On 7 more (alcohols, oxides of nitrogen and C2H2), which are too few to judge, the two are off by 12.5% and 20.6%, or 16.1% and 19.5% with a rough value for SiMe4.", "The rates, and the cross sections away from the peak, aren't checked.", "On 240 measured photoelectron bands up to 20 eV, of 50 small closed-shell molecules with no metal (matched in order), G₀W₀ is off by a mean of 0.24 eV (1.6%) and at most 1.0 eV, which passes the limit of 3% that was set beforehand. On 58 measured first bands of closed shells, many with heavy atoms, G₀W₀ is off by a mean of 0.15 eV (1.3%) and at most 0.5 eV, which passes the limit of 3% that was set beforehand. Radicals' aren't checked.", "On 16 measured polarisabilities (of hydrides, halides, three metallocenes and OsO4), ωB97M-V is off by a mean of 0.31 Å³ (3.6%), which passes the limit of 6% that was set beforehand, as do its trends. It had no case like this one, so this counts as unchecked."], "vertical_ionisation_energy_eV": {"ωB97M-V": 10.14, "PBE0-D3(BJ)": 10.03, "r²SCAN-D4": 9.99, "B2GP-PLYP-D3(BJ)": 10.1, "CCSD(T)": 10.2}, "Hartree–Fock_orbitals_[binding_eV,kinetic_eV,electrons]": [[10.3, 17.4, 2, "moved to the ionisation energy"], [11.4, 19.9, 2], [11.6, 17.7, 2], [13.2, 20.0, 4], [13.8, 19.6, 2], [18.4, 13.6, 2], [28.0, 13.1, 2], [29.7, 13.5, 2]], "BEB_cross_section_Å²": {"12 eV": 0.458, "15 eV": 2.1, "20 eV": 4.86, "30 eV": 8.15, "50 eV": 10.4, "70 eV": 10.5, "100 eV": 9.77, "200 eV": 7.28, "500 eV": 4.06, "1000 eV": 2.41}, "its_peak": {"eV": 62, "Å²": 10.5}, "BEB_rate_coefficient_for_Maxwellian_electrons_m³_per_s": {"kT = 2 eV": {"value": 3e-16, "with_the_methods'_highest_and_lowest_ionisation_energies": [3e-16, 3.2e-16]}, "kT = 3 eV": {"value": 2.6e-15, "with_the_methods'_highest_and_lowest_ionisation_energies": [2.6e-15, 2.7e-15]}, "kT = 5 eV": {"value": 1.7e-14, "with_the_methods'_highest_and_lowest_ionisation_energies": [1.7e-14, 1.7e-14]}, "kT = 10 eV": {"value": 8.3e-14, "with_the_methods'_highest_and_lowest_ionisation_energies": [8.3e-14, 8.4e-14]}}, "on_G₀W₀'s_levels": {"G₀W₀_levels_[binding_eV,kinetic_eV,electrons,make-up]": [[10.2, 18.3, 2, "37% Br 4p, 22% Ge 4s"], [10.8, 20.6, 2, "70% Br 4p, 28% Cl 3p"], [11.1, 18.4, 2, "82% Br 4p"], [12.4, 19.4, 4, "70% Cl 3p"], [13.1, 19.6, 2, "45% Cl 3p, 34% Br 4p"], [17.1, 13.4, 2, "51% Ge 4s, 21% Cl 3p"], [24.1, 13.6, 2, "76% Br 4s"], [25.3, 13.1, 2, "72% Cl 3s"]], "BEB_cross_section_Å²": {"12 eV": 0.598, "15 eV": 2.58, "20 eV": 5.56, "30 eV": 9.13, "50 eV": 11.4, "70 eV": 11.4, "100 eV": 10.6, "200 eV": 7.84, "500 eV": 4.35, "1000 eV": 2.57}, "its_peak": {"eV": 60, "Å²": 11.5}, "BEB_rate_coefficient_for_Maxwellian_electrons_m³_per_s": {"kT = 2 eV": 3.7e-16, "kT = 3 eV": 3.1e-15, "kT = 5 eV": 2e-14, "kT = 10 eV": 9.4e-14}, "agreement": "Its first level, at 10.19 eV, is within 1% of ωB97M-V's vertical ionisation energy without its spin–orbit shift. Its peak is 10% above that on Hartree–Fock's levels, and its rate at kT = 3 eV is 19% above theirs."}, "in_ωB97M-V": {"dipole_moment_D": 2.12, "mean_polarisability_Å³": 10.3}, "atoms_in_ωB97X-D3(BJ)_Å": "Ge 0.000 0.000 0.000; Cl 1.266 0.272 -1.743; Br 1.376 -1.383 1.263", "run_times": ["ωB97X-D3(BJ) relaxations of a neutral species, with its vibrations, and its single points in four functionals and with spin–orbit coupling, and its ions at that structure, its Hartree–Fock orbitals and its dipole in small fields, in PySCF (3 atoms): 257 s on 4 vCPUs (AMD EPYC).", "ωB97X-D3(BJ) single points of a neutral and its cation, with the neutral's Hartree–Fock orbitals and G0W0 levels, in PySCF (3 atoms): 62 s on 4 vCPUs (Intel Xeon)."]}